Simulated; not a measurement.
{"series": "A molecule breaks one of a surface atom's bonds (the etchant: H₂O; the proton's relay: none; the atom's end groups: F₂; the atom's bonds to the solid: 2; the earlier steps: 1 × F₂; the kind of bond: one to the solid)", "what_changes": "the surface and its site", "about": "These values are gathered from the members' own records, and the series may have further members that aren't given here. A pair of members is compared in the methods that have both. The methods disagree on it if two put it in opposite orders, each by more than any stated margin, and it's otherwise too close to tell if one is within that margin. Signs are counted likewise. A percentage is null where the mean size is within the margin. Agreement between methods doesn't show that they're right.", "quantities": [{"quantity": "the barrier from the lowest earlier minimum on the surface to the saddle, in eV", "methods_and_checks": ["Plane-wave PAW DFT on slabs in VASP 6.6.1, with no zero-point terms. A learned potential proposed the structures, r²SCAN+rVV10 converged them, and any other method is a single point on those. Where 17 saddles from the same search were set against experiments, mostly for small molecules on silicon and metals, r²SCAN+rVV10's energy from the gas was off by 0.38 eV on average (70% of their mean size), and too low in 16. Against seven measured activation energies of eliminations from silanes, halodisilanes and germanes in the gas, r²SCAN+rVV10 with zero-point terms was off by 0.18 eV on average (8%), and missed our mark on the changes between like reactions (0.28 eV off, or about 100% of their mean size). On those molecules ωB97M-V (7%) and CCSD(T) (5%) met our marks. The highest step of one atom's removal didn't predict the measured activation energies of eight whole etches of Si and SiO₂, and missed our mark. Three of those, all by halogens or their atoms, had a stage for which no path to a stable product was found, and the other five were off by 0.8 eV on average (about 80%). These checks, and any counts of repeated searches, are from calculations in our DFT code, another code. The quickest 26 of 28 steps that were searched afresh in both codes had the same sort of outcome, though in one a search found only a part of the path. Their r²SCAN+rVV10 barriers and other energies differed by a mean 0.018 eV (under 2%), and by at most 0.05 eV but for two reaction energies (0.13 and 0.28 eV), whose searches probably found different products. The other 2 weren't compared. RPBE has no dispersion term, so can put a state that dispersion binds, as it does a large adsorbed molecule, far too high. The methods' agreement is therefore also counted without it. A value “on a cluster” is a hybrid's on the slab, corrected to the named method on a cluster that is cut from it, and so isn't independent of that hybrid's."], "members": [{"member": "Ge(100)-(2×1), with one F on each dimer atom; site 1; (*Ge)₂GeF₂; bond to *Ge (a back bond)", "r²SCAN+rVV10": 1.51, "HSE06-D3(BJ)": 1.59, "rev-vdW-DF2": 1.45, "RPBE": 1.32, "ωB97M-V on a cluster": 1.7}, {"member": "Ge(110), with one F on each top Ge atom; site 1; (*Ge)(*GeF)GeF₂; bond to *GeF (a chain bond)", "note": "Earlier steps pressed their atoms into a tight place, and the value includes the relief of any strain there.", "r²SCAN+rVV10": 0.99, "HSE06-D3(BJ)": 1.14, "rev-vdW-DF2": 0.98, "RPBE": 1.39, "ωB97M-V on a cluster": 1.16}, {"member": "Ge(111), with one F on each top Ge atom; site 1; (*Ge)₂GeF₂; bond to *Ge (a back bond)", "note": "Its own record lists a doubt. In the surface before the step F74 lies 1.8 Å under Ge46, where it may not get directly from the gas.", "r²SCAN+rVV10": 1.22, "HSE06-D3(BJ)": 1.29, "rev-vdW-DF2": 1.21, "RPBE": 1.17, "ωB97M-V on a cluster": 1.32}, {"member": "Si(100)-(2×1), with one F on each dimer atom; site 1; (*Si)₂SiF₂; bond to *Si (a back bond)", "r²SCAN+rVV10": 1.07, "CCSD(T) on a cluster": 1.18, "HSE06-D3(BJ)": 1.02, "rev-vdW-DF2": 0.99, "RPBE": 1.0, "ωB97M-V on a cluster": 1.09}, {"member": "Si(110), with one F on each top Si atom; site 1; (*Si)(*SiF)SiF₂; bond to *SiF (a chain bond)", "note": "Earlier steps pressed their atoms into a tight place, and the value includes the relief of any strain there.", "r²SCAN+rVV10": 1.57, "CCSD(T) on a cluster": 1.82, "HSE06-D3(BJ)": 1.67, "rev-vdW-DF2": 1.54, "RPBE": 1.87, "ωB97M-V on a cluster": 1.77}, {"member": "Si(111), with one F on each top Si atom; site 1; (*Si)₂SiF₂; bond to *Si (a back bond)", "note": "Only a later part of the step has a saddle. In the surface before the step F74 lies 1.7 Å under Si46, where it may not get directly from the gas."}], "agreement": {"margin": 0.03, "all methods but RPBE and ωB97M-V on a cluster and CCSD(T) on a cluster": {"on_each_member's_sign": {"agree": 5, "disagree": 0}, "on_each_pair's_order": {"agree": 9, "disagree": 1}}, "all methods": {"on_each_member's_sign": {"agree": 5, "disagree": 0}, "on_each_pair's_order": {"agree": 7, "disagree": 3}}, "HSE06-D3(BJ) against r²SCAN+rVV10": {"on_each_member's_sign": {"agree": 5, "disagree": 0}, "on_each_pair's_order": {"agree": 9, "disagree": 1}, "mean_difference": 0.07, "mean_absolute_difference_as_percent_of_the_mean_size": 7.1, "mean_absolute_difference_in_changes_between_members_as_percent_of_their_mean_size": 26.9}, "rev-vdW-DF2 against r²SCAN+rVV10": {"on_each_member's_sign": {"agree": 5, "disagree": 0}, "on_each_pair's_order": {"agree": 9, "disagree": 0, "too_close_to_tell": 1}, "mean_difference": -0.038, "mean_absolute_difference_as_percent_of_the_mean_size": 3.0, "mean_absolute_difference_in_changes_between_members_as_percent_of_their_mean_size": 11.9}, "RPBE against r²SCAN+rVV10": {"on_each_member's_sign": {"agree": 5, "disagree": 0}, "on_each_pair's_order": {"agree": 7, "disagree": 3}, "mean_difference": 0.078, "mean_absolute_difference_as_percent_of_the_mean_size": 15.9, "mean_absolute_difference_in_changes_between_members_as_percent_of_their_mean_size": 96.9}, "ωB97M-V on a cluster against r²SCAN+rVV10": {"on_each_member's_sign": {"agree": 5, "disagree": 0}, "on_each_pair's_order": {"agree": 9, "disagree": 1}, "mean_difference": 0.136, "mean_absolute_difference_as_percent_of_the_mean_size": 10.7, "mean_absolute_difference_in_changes_between_members_as_percent_of_their_mean_size": 28.1}, "CCSD(T) on a cluster against r²SCAN+rVV10": {"on_each_member's_sign": {"agree": 2, "disagree": 0}, "on_each_pair's_order": {"agree": 1, "disagree": 0}, "mean_difference": 0.18, "mean_absolute_difference_as_percent_of_the_mean_size": 13.6, "mean_absolute_difference_in_changes_between_members_as_percent_of_their_mean_size": 28.0}}}, {"quantity": "the largest rise on the whole way from the reactants to the products, any desorption included, in eV", "methods_and_checks": ["Plane-wave PAW DFT on slabs in VASP 6.6.1, with no zero-point terms. A learned potential proposed the structures, r²SCAN+rVV10 converged them, and any other method is a single point on those. Where 17 saddles from the same search were set against experiments, mostly for small molecules on silicon and metals, r²SCAN+rVV10's energy from the gas was off by 0.38 eV on average (70% of their mean size), and too low in 16. Against seven measured activation energies of eliminations from silanes, halodisilanes and germanes in the gas, r²SCAN+rVV10 with zero-point terms was off by 0.18 eV on average (8%), and missed our mark on the changes between like reactions (0.28 eV off, or about 100% of their mean size). On those molecules ωB97M-V (7%) and CCSD(T) (5%) met our marks. The highest step of one atom's removal didn't predict the measured activation energies of eight whole etches of Si and SiO₂, and missed our mark. Three of those, all by halogens or their atoms, had a stage for which no path to a stable product was found, and the other five were off by 0.8 eV on average (about 80%). These checks, and any counts of repeated searches, are from calculations in our DFT code, another code. The quickest 26 of 28 steps that were searched afresh in both codes had the same sort of outcome, though in one a search found only a part of the path. Their r²SCAN+rVV10 barriers and other energies differed by a mean 0.018 eV (under 2%), and by at most 0.05 eV but for two reaction energies (0.13 and 0.28 eV), whose searches probably found different products. The other 2 weren't compared. RPBE has no dispersion term, so can put a state that dispersion binds, as it does a large adsorbed molecule, far too high. The methods' agreement is therefore also counted without it. A value “on a cluster” is a hybrid's on the slab, corrected to the named method on a cluster that is cut from it, and so isn't independent of that hybrid's."], "members": [{"member": "Ge(100)-(2×1), with one F on each dimer atom; site 1; (*Ge)₂GeF₂; bond to *Ge (a back bond)", "r²SCAN+rVV10": 1.51, "HSE06-D3(BJ)": 1.59, "rev-vdW-DF2": 1.45, "RPBE": 1.32, "ωB97M-V on a cluster": 1.7}, {"member": "Ge(110), with one F on each top Ge atom; site 1; (*Ge)(*GeF)GeF₂; bond to *GeF (a chain bond)", "note": "Earlier steps pressed their atoms into a tight place, and the value includes the relief of any strain there.", "r²SCAN+rVV10": 0.99, "HSE06-D3(BJ)": 1.14, "rev-vdW-DF2": 0.98, "RPBE": 1.39, "ωB97M-V on a cluster": 1.16}, {"member": "Ge(111), with one F on each top Ge atom; site 1; (*Ge)₂GeF₂; bond to *Ge (a back bond)", "note": "Its own record lists a doubt. In the surface before the step F74 lies 1.8 Å under Ge46, where it may not get directly from the gas.", "r²SCAN+rVV10": 1.22, "HSE06-D3(BJ)": 1.29, "rev-vdW-DF2": 1.21, "RPBE": 1.17, "ωB97M-V on a cluster": 1.32}, {"member": "Si(100)-(2×1), with one F on each dimer atom; site 1; (*Si)₂SiF₂; bond to *Si (a back bond)", "r²SCAN+rVV10": 1.07, "CCSD(T) on a cluster": 1.18, "HSE06-D3(BJ)": 1.02, "rev-vdW-DF2": 0.99, "RPBE": 1.0, "ωB97M-V on a cluster": 1.09}, {"member": "Si(110), with one F on each top Si atom; site 1; (*Si)(*SiF)SiF₂; bond to *SiF (a chain bond)", "note": "Earlier steps pressed their atoms into a tight place, and the value includes the relief of any strain there.", "r²SCAN+rVV10": 1.57, "CCSD(T) on a cluster": 1.82, "HSE06-D3(BJ)": 1.67, "rev-vdW-DF2": 1.54, "RPBE": 1.87, "ωB97M-V on a cluster": 1.77}, {"member": "Si(111), with one F on each top Si atom; site 1; (*Si)₂SiF₂; bond to *Si (a back bond)", "note": "Only a later part of the step has a saddle. In the surface before the step F74 lies 1.7 Å under Si46, where it may not get directly from the gas."}], "agreement": {"margin": 0.03, "all methods but RPBE and ωB97M-V on a cluster and CCSD(T) on a cluster": {"on_each_member's_sign": {"agree": 5, "disagree": 0}, "on_each_pair's_order": {"agree": 9, "disagree": 1}}, "all methods": {"on_each_member's_sign": {"agree": 5, "disagree": 0}, "on_each_pair's_order": {"agree": 7, "disagree": 3}}, "HSE06-D3(BJ) against r²SCAN+rVV10": {"on_each_member's_sign": {"agree": 5, "disagree": 0}, "on_each_pair's_order": {"agree": 9, "disagree": 1}, "mean_difference": 0.07, "mean_absolute_difference_as_percent_of_the_mean_size": 7.1, "mean_absolute_difference_in_changes_between_members_as_percent_of_their_mean_size": 26.9}, "rev-vdW-DF2 against r²SCAN+rVV10": {"on_each_member's_sign": {"agree": 5, "disagree": 0}, "on_each_pair's_order": {"agree": 9, "disagree": 0, "too_close_to_tell": 1}, "mean_difference": -0.038, "mean_absolute_difference_as_percent_of_the_mean_size": 3.0, "mean_absolute_difference_in_changes_between_members_as_percent_of_their_mean_size": 11.9}, "RPBE against r²SCAN+rVV10": {"on_each_member's_sign": {"agree": 5, "disagree": 0}, "on_each_pair's_order": {"agree": 7, "disagree": 3}, "mean_difference": 0.078, "mean_absolute_difference_as_percent_of_the_mean_size": 15.9, "mean_absolute_difference_in_changes_between_members_as_percent_of_their_mean_size": 96.9}, "ωB97M-V on a cluster against r²SCAN+rVV10": {"on_each_member's_sign": {"agree": 5, "disagree": 0}, "on_each_pair's_order": {"agree": 9, "disagree": 1}, "mean_difference": 0.136, "mean_absolute_difference_as_percent_of_the_mean_size": 10.7, "mean_absolute_difference_in_changes_between_members_as_percent_of_their_mean_size": 28.1}, "CCSD(T) on a cluster against r²SCAN+rVV10": {"on_each_member's_sign": {"agree": 2, "disagree": 0}, "on_each_pair's_order": {"agree": 1, "disagree": 0}, "mean_difference": 0.18, "mean_absolute_difference_as_percent_of_the_mean_size": 13.6, "mean_absolute_difference_in_changes_between_members_as_percent_of_their_mean_size": 28.0}}}, {"quantity": "the saddle's energy from the gas, in eV", "methods_and_checks": ["Plane-wave PAW DFT on slabs in VASP 6.6.1, with no zero-point terms. A learned potential proposed the structures, r²SCAN+rVV10 converged them, and any other method is a single point on those. Where 17 saddles from the same search were set against experiments, mostly for small molecules on silicon and metals, r²SCAN+rVV10's energy from the gas was off by 0.38 eV on average (70% of their mean size), and too low in 16. Against seven measured activation energies of eliminations from silanes, halodisilanes and germanes in the gas, r²SCAN+rVV10 with zero-point terms was off by 0.18 eV on average (8%), and missed our mark on the changes between like reactions (0.28 eV off, or about 100% of their mean size). On those molecules ωB97M-V (7%) and CCSD(T) (5%) met our marks. The highest step of one atom's removal didn't predict the measured activation energies of eight whole etches of Si and SiO₂, and missed our mark. Three of those, all by halogens or their atoms, had a stage for which no path to a stable product was found, and the other five were off by 0.8 eV on average (about 80%). These checks, and any counts of repeated searches, are from calculations in our DFT code, another code. The quickest 26 of 28 steps that were searched afresh in both codes had the same sort of outcome, though in one a search found only a part of the path. Their r²SCAN+rVV10 barriers and other energies differed by a mean 0.018 eV (under 2%), and by at most 0.05 eV but for two reaction energies (0.13 and 0.28 eV), whose searches probably found different products. The other 2 weren't compared. RPBE has no dispersion term, so can put a state that dispersion binds, as it does a large adsorbed molecule, far too high. The methods' agreement is therefore also counted without it. A value “on a cluster” is a hybrid's on the slab, corrected to the named method on a cluster that is cut from it, and so isn't independent of that hybrid's."], "members": [{"member": "Ge(100)-(2×1), with one F on each dimer atom; site 1; (*Ge)₂GeF₂; bond to *Ge (a back bond)", "r²SCAN+rVV10": 0.72, "HSE06-D3(BJ)": 0.93, "rev-vdW-DF2": 0.78, "RPBE": 1.17, "ωB97M-V on a cluster": 0.96}, {"member": "Ge(110), with one F on each top Ge atom; site 1; (*Ge)(*GeF)GeF₂; bond to *GeF (a chain bond)", "note": "Earlier steps pressed their atoms into a tight place, and the value includes the relief of any strain there.", "r²SCAN+rVV10": 0.2, "HSE06-D3(BJ)": 0.52, "rev-vdW-DF2": 0.3, "RPBE": 1.17, "ωB97M-V on a cluster": 0.48}, {"member": "Ge(111), with one F on each top Ge atom; site 1; (*Ge)₂GeF₂; bond to *Ge (a back bond)", "note": "Its own record lists a doubt. In the surface before the step F74 lies 1.8 Å under Ge46, where it may not get directly from the gas.", "r²SCAN+rVV10": 0.57, "HSE06-D3(BJ)": 0.81, "rev-vdW-DF2": 0.63, "RPBE": 1.09, "ωB97M-V on a cluster": 0.85}, {"member": "Si(100)-(2×1), with one F on each dimer atom; site 1; (*Si)₂SiF₂; bond to *Si (a back bond)", "r²SCAN+rVV10": 0.51, "CCSD(T) on a cluster": 0.71, "HSE06-D3(BJ)": 0.57, "rev-vdW-DF2": 0.51, "RPBE": 1.02, "ωB97M-V on a cluster": 0.58}, {"member": "Si(110), with one F on each top Si atom; site 1; (*Si)(*SiF)SiF₂; bond to *SiF (a chain bond)", "note": "Earlier steps pressed their atoms into a tight place, and the value includes the relief of any strain there.", "r²SCAN+rVV10": 1.04, "CCSD(T) on a cluster": 1.43, "HSE06-D3(BJ)": 1.25, "rev-vdW-DF2": 1.08, "RPBE": 1.83, "ωB97M-V on a cluster": 1.3}, {"member": "Si(111), with one F on each top Si atom; site 1; (*Si)₂SiF₂; bond to *Si (a back bond)", "note": "Only a later part of the step has a saddle. In the surface before the step F74 lies 1.7 Å under Si46, where it may not get directly from the gas."}], "agreement": {"margin": 0.03, "all methods but RPBE and ωB97M-V on a cluster and CCSD(T) on a cluster": {"on_each_member's_sign": {"agree": 5, "disagree": 0}, "on_each_pair's_order": {"agree": 10, "disagree": 0}}, "all methods": {"on_each_member's_sign": {"agree": 5, "disagree": 0}, "on_each_pair's_order": {"agree": 7, "disagree": 2, "too_close_to_tell": 1}}, "HSE06-D3(BJ) against r²SCAN+rVV10": {"on_each_member's_sign": {"agree": 5, "disagree": 0}, "on_each_pair's_order": {"agree": 10, "disagree": 0}, "mean_difference": 0.208, "mean_absolute_difference_as_percent_of_the_mean_size": 34.2, "mean_absolute_difference_in_changes_between_members_as_percent_of_their_mean_size": 29.1}, "rev-vdW-DF2 against r²SCAN+rVV10": {"on_each_member's_sign": {"agree": 5, "disagree": 0}, "on_each_pair's_order": {"agree": 10, "disagree": 0}, "mean_difference": 0.052, "mean_absolute_difference_as_percent_of_the_mean_size": 8.6, "mean_absolute_difference_in_changes_between_members_as_percent_of_their_mean_size": 11.6}, "RPBE against r²SCAN+rVV10": {"on_each_member's_sign": {"agree": 5, "disagree": 0}, "on_each_pair's_order": {"agree": 7, "disagree": 2, "too_close_to_tell": 1}, "mean_difference": 0.648, "mean_absolute_difference_as_percent_of_the_mean_size": 106.6, "mean_absolute_difference_in_changes_between_members_as_percent_of_their_mean_size": 69.8}, "ωB97M-V on a cluster against r²SCAN+rVV10": {"on_each_member's_sign": {"agree": 5, "disagree": 0}, "on_each_pair's_order": {"agree": 10, "disagree": 0}, "mean_difference": 0.226, "mean_absolute_difference_as_percent_of_the_mean_size": 37.2, "mean_absolute_difference_in_changes_between_members_as_percent_of_their_mean_size": 24.3}, "CCSD(T) on a cluster against r²SCAN+rVV10": {"on_each_member's_sign": {"agree": 2, "disagree": 0}, "on_each_pair's_order": {"agree": 1, "disagree": 0}, "mean_difference": 0.295, "mean_absolute_difference_as_percent_of_the_mean_size": 38.1, "mean_absolute_difference_in_changes_between_members_as_percent_of_their_mean_size": 35.8}}}, {"quantity": "the adsorption energy, in eV", "methods_and_checks": ["Plane-wave PAW DFT on slabs in VASP 6.6.1, with no zero-point terms. A learned potential proposed the structures, r²SCAN+rVV10 converged them, and any other method is a single point on those. Where 17 saddles from the same search were set against experiments, mostly for small molecules on silicon and metals, r²SCAN+rVV10's energy from the gas was off by 0.38 eV on average (70% of their mean size), and too low in 16. Against seven measured activation energies of eliminations from silanes, halodisilanes and germanes in the gas, r²SCAN+rVV10 with zero-point terms was off by 0.18 eV on average (8%), and missed our mark on the changes between like reactions (0.28 eV off, or about 100% of their mean size). On those molecules ωB97M-V (7%) and CCSD(T) (5%) met our marks. The highest step of one atom's removal didn't predict the measured activation energies of eight whole etches of Si and SiO₂, and missed our mark. Three of those, all by halogens or their atoms, had a stage for which no path to a stable product was found, and the other five were off by 0.8 eV on average (about 80%). These checks, and any counts of repeated searches, are from calculations in our DFT code, another code. The quickest 26 of 28 steps that were searched afresh in both codes had the same sort of outcome, though in one a search found only a part of the path. Their r²SCAN+rVV10 barriers and other energies differed by a mean 0.018 eV (under 2%), and by at most 0.05 eV but for two reaction energies (0.13 and 0.28 eV), whose searches probably found different products. The other 2 weren't compared. RPBE has no dispersion term, so can put a state that dispersion binds, as it does a large adsorbed molecule, far too high. The methods' agreement is therefore also counted without it. A value “on a cluster” is a hybrid's on the slab, corrected to the named method on a cluster that is cut from it, and so isn't independent of that hybrid's."], "members": [{"member": "Ge(100)-(2×1), with one F on each dimer atom; site 1; (*Ge)₂GeF₂; bond to *Ge (a back bond)", "r²SCAN+rVV10": -0.79, "HSE06-D3(BJ)": -0.67, "rev-vdW-DF2": -0.67, "RPBE": -0.16, "ωB97M-V on a cluster": -0.73}, {"member": "Ge(110), with one F on each top Ge atom; site 1; (*Ge)(*GeF)GeF₂; bond to *GeF (a chain bond)", "note": "Earlier steps pressed their atoms into a tight place, and the value includes the relief of any strain there.", "r²SCAN+rVV10": -0.79, "HSE06-D3(BJ)": -0.63, "rev-vdW-DF2": -0.68, "RPBE": -0.22, "ωB97M-V on a cluster": -0.67}, {"member": "Ge(111), with one F on each top Ge atom; site 1; (*Ge)₂GeF₂; bond to *Ge (a back bond)", "note": "Its own record lists a doubt. In the surface before the step F74 lies 1.8 Å under Ge46, where it may not get directly from the gas.", "r²SCAN+rVV10": -0.65, "HSE06-D3(BJ)": -0.48, "rev-vdW-DF2": -0.58, "RPBE": -0.08, "ωB97M-V on a cluster": -0.47}, {"member": "Si(100)-(2×1), with one F on each dimer atom; site 1; (*Si)₂SiF₂; bond to *Si (a back bond)", "r²SCAN+rVV10": -0.56, "CCSD(T) on a cluster": -0.47, "HSE06-D3(BJ)": -0.45, "rev-vdW-DF2": -0.48, "RPBE": 0.01, "ωB97M-V on a cluster": -0.5}, {"member": "Si(110), with one F on each top Si atom; site 1; (*Si)(*SiF)SiF₂; bond to *SiF (a chain bond)", "note": "Earlier steps pressed their atoms into a tight place, and the value includes the relief of any strain there.", "r²SCAN+rVV10": -0.53, "CCSD(T) on a cluster": -0.39, "HSE06-D3(BJ)": -0.42, "rev-vdW-DF2": -0.46, "RPBE": -0.04, "ωB97M-V on a cluster": -0.47}, {"member": "Si(111), with one F on each top Si atom; site 1; (*Si)₂SiF₂; bond to *Si (a back bond)", "note": "Its own record lists a doubt. Its path starts with one bond already parted, for which no saddle was located. In the surface before the step F74 lies 1.7 Å under Si46, where it may not get directly from the gas.", "r²SCAN+rVV10": -0.39, "HSE06-D3(BJ)": -0.28, "rev-vdW-DF2": -0.31, "RPBE": 0.09, "ωB97M-V on a cluster": -0.33}], "agreement": {"margin": 0.03, "all methods but RPBE and ωB97M-V on a cluster and CCSD(T) on a cluster": {"on_each_member's_sign": {"agree": 6, "disagree": 0}, "on_each_pair's_order": {"agree": 12, "disagree": 0, "too_close_to_tell": 3}}, "all methods": {"on_each_member's_sign": {"agree": 4, "disagree": 1, "too_close_to_tell": 1}, "on_each_pair's_order": {"agree": 11, "disagree": 2, "too_close_to_tell": 2}}, "HSE06-D3(BJ) against r²SCAN+rVV10": {"on_each_member's_sign": {"agree": 6, "disagree": 0}, "on_each_pair's_order": {"agree": 12, "disagree": 0, "too_close_to_tell": 3}, "mean_difference": 0.13, "mean_absolute_difference_as_percent_of_the_mean_size": 21.0, "mean_absolute_difference_in_changes_between_members_as_percent_of_their_mean_size": 16.0}, "rev-vdW-DF2 against r²SCAN+rVV10": {"on_each_member's_sign": {"agree": 6, "disagree": 0}, "on_each_pair's_order": {"agree": 13, "disagree": 0, "too_close_to_tell": 2}, "mean_difference": 0.0883, "mean_absolute_difference_as_percent_of_the_mean_size": 14.3, "mean_absolute_difference_in_changes_between_members_as_percent_of_their_mean_size": 12.9}, "RPBE against r²SCAN+rVV10": {"on_each_member's_sign": {"agree": 4, "disagree": 1, "too_close_to_tell": 1}, "on_each_pair's_order": {"agree": 13, "disagree": 0, "too_close_to_tell": 2}, "mean_difference": 0.552, "mean_absolute_difference_as_percent_of_the_mean_size": 89.2, "mean_absolute_difference_in_changes_between_members_as_percent_of_their_mean_size": 34.5}, "ωB97M-V on a cluster against r²SCAN+rVV10": {"on_each_member's_sign": {"agree": 6, "disagree": 0}, "on_each_pair's_order": {"agree": 11, "disagree": 0, "too_close_to_tell": 4}, "mean_difference": 0.09, "mean_absolute_difference_as_percent_of_the_mean_size": 14.6, "mean_absolute_difference_in_changes_between_members_as_percent_of_their_mean_size": 27.2}, "CCSD(T) on a cluster against r²SCAN+rVV10": {"on_each_member's_sign": {"agree": 2, "disagree": 0}, "on_each_pair's_order": {"agree": 0, "disagree": 0, "too_close_to_tell": 1}, "mean_difference": 0.115, "mean_absolute_difference_as_percent_of_the_mean_size": 21.1, "mean_absolute_difference_in_changes_between_members_as_percent_of_their_mean_size": 166.7}}}, {"quantity": "the reaction energy, in eV", "methods_and_checks": ["Plane-wave PAW DFT on slabs in VASP 6.6.1, with no zero-point terms. A learned potential proposed the structures, r²SCAN+rVV10 converged them, and any other method is a single point on those. Where 17 saddles from the same search were set against experiments, mostly for small molecules on silicon and metals, r²SCAN+rVV10's energy from the gas was off by 0.38 eV on average (70% of their mean size), and too low in 16. Against seven measured activation energies of eliminations from silanes, halodisilanes and germanes in the gas, r²SCAN+rVV10 with zero-point terms was off by 0.18 eV on average (8%), and missed our mark on the changes between like reactions (0.28 eV off, or about 100% of their mean size). On those molecules ωB97M-V (7%) and CCSD(T) (5%) met our marks. The highest step of one atom's removal didn't predict the measured activation energies of eight whole etches of Si and SiO₂, and missed our mark. Three of those, all by halogens or their atoms, had a stage for which no path to a stable product was found, and the other five were off by 0.8 eV on average (about 80%). These checks, and any counts of repeated searches, are from calculations in our DFT code, another code. The quickest 26 of 28 steps that were searched afresh in both codes had the same sort of outcome, though in one a search found only a part of the path. Their r²SCAN+rVV10 barriers and other energies differed by a mean 0.018 eV (under 2%), and by at most 0.05 eV but for two reaction energies (0.13 and 0.28 eV), whose searches probably found different products. The other 2 weren't compared. RPBE has no dispersion term, so can put a state that dispersion binds, as it does a large adsorbed molecule, far too high. The methods' agreement is therefore also counted without it. A value “on a cluster” is a hybrid's on the slab, corrected to the named method on a cluster that is cut from it, and so isn't independent of that hybrid's."], "members": [{"member": "Ge(100)-(2×1), with one F on each dimer atom; site 1; (*Ge)₂GeF₂; bond to *Ge (a back bond)", "note": "It's to the lowest product found, which is at another bond or site than the path. The path's own is +0.07 eV in r²SCAN+rVV10.", "r²SCAN+rVV10": -0.02, "HSE06-D3(BJ)": 0.15, "rev-vdW-DF2": 0.14, "RPBE": 0.53}, {"member": "Ge(110), with one F on each top Ge atom; site 1; (*Ge)(*GeF)GeF₂; bond to *GeF (a chain bond)", "note": "Earlier steps pressed their atoms into a tight place, and the value includes the relief of any strain there. It's to the lowest product found. The path's own is -0.56 eV in r²SCAN+rVV10. ", "r²SCAN+rVV10": -0.64, "HSE06-D3(BJ)": -0.39, "rev-vdW-DF2": -0.37, "RPBE": 0.49}, {"member": "Ge(111), with one F on each top Ge atom; site 1; (*Ge)₂GeF₂; bond to *Ge (a back bond)", "note": "Its own record lists a doubt. In the surface before the step F74 lies 1.8 Å under Ge46, where it may not get directly from the gas. It's to the lowest product found, which is at another bond or site than the path. The path's own is +0.14 eV in r²SCAN+rVV10.", "r²SCAN+rVV10": 0.01, "HSE06-D3(BJ)": 0.17, "rev-vdW-DF2": 0.13, "RPBE": 0.55}, {"member": "Si(100)-(2×1), with one F on each dimer atom; site 1; (*Si)₂SiF₂; bond to *Si (a back bond)", "note": "It's to the lowest product found, which is at another bond or site than the path. The path's own is -1.07 eV in r²SCAN+rVV10.", "r²SCAN+rVV10": -1.12, "HSE06-D3(BJ)": -0.91, "rev-vdW-DF2": -0.95, "RPBE": -0.44}, {"member": "Si(110), with one F on each top Si atom; site 1; (*Si)(*SiF)SiF₂; bond to *SiF (a chain bond)", "note": "Earlier steps pressed their atoms into a tight place, and the value includes the relief of any strain there. It's to the lowest product found. The path's own is -0.91 eV in r²SCAN+rVV10.", "r²SCAN+rVV10": -0.99, "HSE06-D3(BJ)": -0.79, "rev-vdW-DF2": -0.74, "RPBE": 0.03}, {"member": "Si(111), with one F on each top Si atom; site 1; (*Si)₂SiF₂; bond to *Si (a back bond)", "note": "Its own record lists a doubt. In the surface before the step F74 lies 1.7 Å under Si46, where it may not get directly from the gas. It's to the lowest product found. The path's own is -0.95 eV in r²SCAN+rVV10.", "r²SCAN+rVV10": -1.04, "HSE06-D3(BJ)": -0.82, "rev-vdW-DF2": -0.84, "RPBE": -0.41}], "agreement": {"margin": 0.03, "all methods but RPBE": {"on_each_member's_sign": {"agree": 4, "disagree": 0, "too_close_to_tell": 2}, "on_each_pair's_order": {"agree": 13, "disagree": 0, "too_close_to_tell": 2}}, "all methods": {"on_each_member's_sign": {"agree": 2, "disagree": 1, "too_close_to_tell": 3}, "on_each_pair's_order": {"agree": 12, "disagree": 0, "too_close_to_tell": 3}}, "HSE06-D3(BJ) against r²SCAN+rVV10": {"on_each_member's_sign": {"agree": 4, "disagree": 0, "too_close_to_tell": 2}, "on_each_pair's_order": {"agree": 13, "disagree": 0, "too_close_to_tell": 2}, "mean_difference": 0.202, "mean_absolute_difference_as_percent_of_the_mean_size": 31.7, "mean_absolute_difference_in_changes_between_members_as_percent_of_their_mean_size": 6.7}, "rev-vdW-DF2 against r²SCAN+rVV10": {"on_each_member's_sign": {"agree": 4, "disagree": 0, "too_close_to_tell": 2}, "on_each_pair's_order": {"agree": 14, "disagree": 0, "too_close_to_tell": 1}, "mean_difference": 0.195, "mean_absolute_difference_as_percent_of_the_mean_size": 30.6, "mean_absolute_difference_in_changes_between_members_as_percent_of_their_mean_size": 11.6}, "RPBE against r²SCAN+rVV10": {"on_each_member's_sign": {"agree": 2, "disagree": 1, "too_close_to_tell": 3}, "on_each_pair's_order": {"agree": 13, "disagree": 0, "too_close_to_tell": 2}, "mean_difference": 0.758, "mean_absolute_difference_as_percent_of_the_mean_size": 119.1, "mean_absolute_difference_in_changes_between_members_as_percent_of_their_mean_size": 48.7}}}]}